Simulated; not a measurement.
{"formula": "ScCo6Ge6", "space_group": "P-62m", "property": "surface energy and work function", "of": {"face": "(1 0 -1 1)", "terminations": ["Sc, with Ge at 0.63 Å beneath it as cut", "Ge, with Co at 0.22 Å beneath it as cut"]}, "method": {"name": "r²SCAN on a slab", "program": "dft", "known_error": "In our r²SCAN tests on four faces of Fe and Ni, work functions were 0.25 to 1.0 eV too low, and Fe's mean surface energy matched measurement; other magnets' are untested."}, "notes": ["The slab was started in the crystal's magnetic order, and no other was tried at the face.", "The surface stress is rough: in our test on one face of a metal, it went from 0.8 to 1.9 N/m with the mesh and the thickness.", "The moments are sizes, for each element's outermost atoms, however deep those lie. Each is within a sphere whose radius is about 0.4 of its atom's shortest bond, so a change in that bond at the face changes the value by that alone.", "The cut breaks 22.6 Co–Ge (2.40 to 2.72 Å), 13.6 Sc–Co (3.05 to 3.26 Å), 9.1 Co–Co (2.51 Å) and 9.1 Sc–Ge (2.62 to 2.89 Å) bonds per nm², for the two new faces together.", "The slab's two sides differ, so its energy and stress are their means, and any pair of numbers is in the order of the terminations.", "The slab is bare and stoichiometric. A learned potential (PET-OMat) chose its cut and starting positions, from which r²SCAN relaxed it, with its middle held. A reconstruction may have been missed, and no other thickness was tried.", "The remaining notes are on the crystal's structure and ground state.", "r²SCAN puts the magnetic metals Cr, Fe and Co too low in energy beside many of their compounds, so one that has been made can seem unstable, most of all where that element is among its competing phases."], "caution": "The crystal's structure or ground state is in some doubt; see the notes after the results.", "structure": {"cell": {"a": 5.004, "c": 7.693}, "sites": [["Sc", "1a", 0, 0, 0], ["Co", "6i", 0.4746, 0, 0.2495], ["Ge", "2c", "1/3", "2/3", 0], ["Ge", "2d", "1/3", "2/3", 0.5], ["Ge", "2e", 0, 0, 0.3407]], "relaxed_in": "r²SCAN", "starting_structure": "a calculated one from the Materials Project", "slab": {"atoms": 78, "thickness_A": 11.3, "surface_cell": {"a": 9.18, "b": 10.01, "gamma": 74.2}}}, "values": {"mean_surface_energy_J_per_m2": 1.6, "work_function_eV": [3.56, 4.76], "mean_tensile_surface_stress_averaged_over_directions_N_per_m": 1.2, "outer_atoms_move_out_from_slab_middle_A": [{"Sc": -0.14}, {"Ge": 0.06}], "moment_within_spheres_of_topmost_atoms_μB": [{"Co": 1.54}, {"Co": 1.66}], "their_moment_within_spheres_in_the_crystal_μB": [{"Co": 0.34}, {"Co": 0.06}]}, "ground_state": {"method": "r²SCAN", "program": "dft", "energy_above_hull_meV_per_atom": 31, "magnetic_order": "antiferromagnetic"}, "notes_on_the_results": {"notes": ["Another cut of this face gives 1.58 J/m², as the mean of its two sides.", "The remaining notes are on the crystal's structure and ground state.", "The crystal's relaxation began in space group P6/mmm with 13 atoms in the primitive cell, and didn't keep that symmetry.", "DFT often gives a metal weak moments that the real one lacks, so this one's may not be real."]}, "run_times": {"this_property": ["The learned potential PET-OMat, first guess at the structure, which DFT may not use (26 atoms): 9 s on 4 vCPUs (AMD EPYC).", "The learned potential PET-OMat, screening and relaxations of candidate slabs, 3 runs (at most 96 atoms): from 54 s (1 face) to 3.0 min (6 faces) on 16 vCPUs (AMD EPYC), summing to 5.3 min.", "r²SCAN relaxation in a fixed cell, 5 runs (spin-polarised, cell with vacuum): from 7.2 min (52 atoms, 40 k-points, 9 steps) to 18 min (52 atoms, 40 k-points, 7 steps) on 16 vCPUs (AMD EPYC), summing to 68 min.", "r²SCAN single point, 8 runs (spin-polarised): from 4.6 min (52 atoms, 77 k-points, cell with vacuum) to 20 min (78 atoms, 36 k-points, cell with vacuum) on 16 vCPUs (AMD EPYC), summing to 83 min.", "Together these used 42 vCPU-hours.", "These runs were for 5 cuts of its faces together."]}}